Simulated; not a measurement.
{"series": "on several surfaces: first Ta(NMe₂)₅ binds at X–H and loses NMe₂ as HNMe₂; and in this step H₂O replaces the grafted group's NMe₂ with OH, releasing HNMe₂", "what_changes": "the surface", "about": "These values are gathered from the members' own records, and the series may have further members that aren't given here. A pair of members is compared in the methods that have both. The methods disagree on it if two put it in opposite orders, each by more than any stated margin, and it's otherwise too close to tell if one is within that margin. Signs are counted likewise. A percentage is null where the mean size is within the margin. Agreement between methods doesn't show that they're right.", "quantities": [{"quantity": "the adsorption energy, in eV", "methods_and_checks": ["Plane-wave PAW DFT on slabs in VASP 6.6.1, with no zero-point terms. A learned potential proposed the structures, r²SCAN+rVV10 converged them, and any other method is a single point on those. This sort of step missed our check against measurements. Against 4 measured apparent activation energies, of silanes with silica's OH and of water with Al–CH₃, with zero-point terms added, r²SCAN+rVV10 was off by 0.27 eV on average (31% of their mean size), and too low in 2. On the same structures the error was 0.26 eV (30%) in HSE06-D3(BJ), 0.28 eV (33%) in rev-vdW-DF2, 0.48 eV (56%) in RPBE. Of 5 differences over 0.3 eV between those cases, r²SCAN+rVV10 had the right sign in 3, and was off by 0.45 eV (55%) on average. One reference was measured in supercritical CO₂, and one is our slope through two measured rates. No barrier of a metal precursor, or on a nitride, was checked. As a rough test of energies, one molecule's ligand exchanges in r²SCAN+rVV10 released this share of a whole cycle's measured heat, which includes the film's condensation: 72% for Al₂O₃. These checks, and any counts of repeated searches, are from calculations in our DFT code, another code. On our DFT code's structures for 81 cases, VASP's barriers and energies differed from that code's by a mean 0.016 eV in r²SCAN+rVV10 (1.4% of their mean size), by 0.009 eV or less in HSE06-D3(BJ) and RPBE (under 1%), and by 0.031 eV in rev-vdW-DF2 (3%). In the 38 quickest of 64 cases that were repeated whole, r²SCAN+rVV10's values differed by a median 0.013 eV (1%). But three of those searches ended with another path or site, and had values up to fourfold, or 1.5 eV, apart. RPBE has no dispersion term, so can put a state that dispersion binds, as it does a large adsorbed molecule, far too high. The methods' agreement is therefore also counted without it."], "members": [{"member": "hydroxylated monoclinic ZrO₂(001), with 7.5 bridging OH per nm²", "note": "Its own record lists a doubt. Its path starts with one bond already parted, for which no saddle was located.", "r²SCAN+rVV10": -0.76, "HSE06-D3(BJ)": -0.64, "rev-vdW-DF2": -0.63, "RPBE": 0.0}, {"member": "hydroxylated α-Al₂O₃(0001), with 15.3 bridging OH per nm²", "note": "Its own record lists a doubt.", "r²SCAN+rVV10": -0.67, "HSE06-D3(BJ)": -0.62, "rev-vdW-DF2": -0.62, "RPBE": -0.18}], "agreement": {"margin": 0.03, "all methods but RPBE": {"on_each_member's_sign": {"agree": 2, "disagree": 0}, "on_each_pair's_order": {"agree": 0, "disagree": 0, "too_close_to_tell": 1}}, "all methods": {"on_each_member's_sign": {"agree": 1, "disagree": 0, "too_close_to_tell": 1}, "on_each_pair's_order": {"agree": 0, "disagree": 1}}, "HSE06-D3(BJ) against r²SCAN+rVV10": {"on_each_member's_sign": {"agree": 2, "disagree": 0}, "on_each_pair's_order": {"agree": 0, "disagree": 0, "too_close_to_tell": 1}, "mean_difference": 0.085, "mean_absolute_difference_as_percent_of_the_mean_size": 11.9, "mean_absolute_difference_in_changes_between_members_as_percent_of_their_mean_size": 77.8}, "rev-vdW-DF2 against r²SCAN+rVV10": {"on_each_member's_sign": {"agree": 2, "disagree": 0}, "on_each_pair's_order": {"agree": 0, "disagree": 0, "too_close_to_tell": 1}, "mean_difference": 0.09, "mean_absolute_difference_as_percent_of_the_mean_size": 12.6, "mean_absolute_difference_in_changes_between_members_as_percent_of_their_mean_size": 88.9}, "RPBE against r²SCAN+rVV10": {"on_each_member's_sign": {"agree": 1, "disagree": 0, "too_close_to_tell": 1}, "on_each_pair's_order": {"agree": 0, "disagree": 1}, "mean_difference": 0.625, "mean_absolute_difference_as_percent_of_the_mean_size": 87.4, "mean_absolute_difference_in_changes_between_members_as_percent_of_their_mean_size": 300.0}}}, {"quantity": "the reaction energy, in eV", "methods_and_checks": ["Plane-wave PAW DFT on slabs in VASP 6.6.1, with no zero-point terms. A learned potential proposed the structures, r²SCAN+rVV10 converged them, and any other method is a single point on those. This sort of step missed our check against measurements. Against 4 measured apparent activation energies, of silanes with silica's OH and of water with Al–CH₃, with zero-point terms added, r²SCAN+rVV10 was off by 0.27 eV on average (31% of their mean size), and too low in 2. On the same structures the error was 0.26 eV (30%) in HSE06-D3(BJ), 0.28 eV (33%) in rev-vdW-DF2, 0.48 eV (56%) in RPBE. Of 5 differences over 0.3 eV between those cases, r²SCAN+rVV10 had the right sign in 3, and was off by 0.45 eV (55%) on average. One reference was measured in supercritical CO₂, and one is our slope through two measured rates. No barrier of a metal precursor, or on a nitride, was checked. As a rough test of energies, one molecule's ligand exchanges in r²SCAN+rVV10 released this share of a whole cycle's measured heat, which includes the film's condensation: 72% for Al₂O₃. These checks, and any counts of repeated searches, are from calculations in our DFT code, another code. On our DFT code's structures for 81 cases, VASP's barriers and energies differed from that code's by a mean 0.016 eV in r²SCAN+rVV10 (1.4% of their mean size), by 0.009 eV or less in HSE06-D3(BJ) and RPBE (under 1%), and by 0.031 eV in rev-vdW-DF2 (3%). In the 38 quickest of 64 cases that were repeated whole, r²SCAN+rVV10's values differed by a median 0.013 eV (1%). But three of those searches ended with another path or site, and had values up to fourfold, or 1.5 eV, apart. RPBE has no dispersion term, so can put a state that dispersion binds, as it does a large adsorbed molecule, far too high. The methods' agreement is therefore also counted without it."], "members": [{"member": "hydroxylated monoclinic ZrO₂(001), with 7.5 bridging OH per nm²", "note": "Its own record lists a doubt.", "r²SCAN+rVV10": -1.41, "HSE06-D3(BJ)": -1.39, "rev-vdW-DF2": -1.39, "RPBE": -2.28}, {"member": "hydroxylated α-Al₂O₃(0001), with 15.3 bridging OH per nm²", "note": "Its own record lists a doubt.", "r²SCAN+rVV10": -0.87, "HSE06-D3(BJ)": -0.82, "rev-vdW-DF2": -0.8, "RPBE": -1.32}], "agreement": {"margin": 0.03, "all methods but RPBE": {"on_each_member's_sign": {"agree": 2, "disagree": 0}, "on_each_pair's_order": {"agree": 1, "disagree": 0}}, "all methods": {"on_each_member's_sign": {"agree": 2, "disagree": 0}, "on_each_pair's_order": {"agree": 1, "disagree": 0}}, "HSE06-D3(BJ) against r²SCAN+rVV10": {"on_each_member's_sign": {"agree": 2, "disagree": 0}, "on_each_pair's_order": {"agree": 1, "disagree": 0}, "mean_difference": 0.035, "mean_absolute_difference_as_percent_of_the_mean_size": 3.1, "mean_absolute_difference_in_changes_between_members_as_percent_of_their_mean_size": 5.6}, "rev-vdW-DF2 against r²SCAN+rVV10": {"on_each_member's_sign": {"agree": 2, "disagree": 0}, "on_each_pair's_order": {"agree": 1, "disagree": 0}, "mean_difference": 0.045, "mean_absolute_difference_as_percent_of_the_mean_size": 3.9, "mean_absolute_difference_in_changes_between_members_as_percent_of_their_mean_size": 9.3}, "RPBE against r²SCAN+rVV10": {"on_each_member's_sign": {"agree": 2, "disagree": 0}, "on_each_pair's_order": {"agree": 1, "disagree": 0}, "mean_difference": -0.66, "mean_absolute_difference_as_percent_of_the_mean_size": 57.9, "mean_absolute_difference_in_changes_between_members_as_percent_of_their_mean_size": 77.8}}}]}